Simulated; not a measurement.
{"series": "Adatoms on Cu(111) with a quarter monolayer of O", "what_changes": "the adatom", "about": "These values are gathered from the members' own records, and the series may have further members that aren't given here. A pair of members is compared in the methods that have both. The methods disagree on it if two put it in opposite orders, each by more than any stated margin, and it's otherwise too close to tell if one is within that margin. Signs are counted likewise. A percentage is null where the mean size is within the margin. Agreement between methods doesn't show that they're right.", "quantities": [{"quantity": "adsorption energy, in eV", "methods_and_checks": ["Plane-wave PAW in the DFT code. Sites and paths were searched on a learned potential that was corrected to each member's first method, and were converged in every semilocal one, while any hybrid's values are single points. An adsorption energy is from the clean slab and the free atom, and is negative where the atom binds. Against 26 measured adsorption energies of metal atoms, nearly all on metals, r²SCAN+rVV10's median error is 26% (0.53 eV; always guessing the measured median gives 15%), and it binds too strongly in 21. That misses our mark of 10%."], "members": [{"member": "Co", "note": "Its own record lists a doubt, and the adatom is only metastable on the surface.", "r²SCAN+rVV10": -4.472, "PBEsol": -4.95, "RPBE": -3.745}, {"member": "Cu", "r²SCAN+rVV10": -3.684, "PBEsol": -3.517, "RPBE": -2.565}, {"member": "Mo", "note": "Its own record lists a doubt, and the adatom is only metastable on the surface. A rearranged structure has an adsorption energy of -7.82 eV in r²SCAN+rVV10.", "r²SCAN+rVV10": -7.493, "PBEsol": -8.584}, {"member": "Ru", "note": "Its own record lists a doubt, and the adatom is only metastable on the surface.", "r²SCAN+rVV10": -5.045, "PBEsol": -6.038}, {"member": "W", "note": "Its own record lists a doubt, and the adatom is only metastable on the surface. A rearranged structure has an adsorption energy of -10.49 eV in r²SCAN+rVV10.", "r²SCAN+rVV10": -10.238, "PBEsol": -10.968}], "agreement": {"margin": 0.02, "all methods": {"on_each_member's_sign": {"agree": 5, "disagree": 0}, "on_each_pair's_order": {"agree": 10, "disagree": 0}}, "PBEsol against r²SCAN+rVV10": {"on_each_member's_sign": {"agree": 5, "disagree": 0}, "on_each_pair's_order": {"agree": 10, "disagree": 0}, "mean_difference": -0.625, "mean_absolute_difference_as_percent_of_the_mean_size": 11.2, "mean_absolute_difference_in_changes_between_members_as_percent_of_their_mean_size": 18.8}, "RPBE against r²SCAN+rVV10": {"on_each_member's_sign": {"agree": 2, "disagree": 0}, "on_each_pair's_order": {"agree": 1, "disagree": 0}, "mean_difference": 0.923, "mean_absolute_difference_as_percent_of_the_mean_size": 22.6, "mean_absolute_difference_in_changes_between_members_as_percent_of_their_mean_size": 49.7}}}, {"quantity": "barrier for hopping, in the easiest direction, in eV", "methods_and_checks": ["Plane-wave PAW in the DFT code. Sites and paths were searched on a learned potential that was corrected to each member's first method, and were converged in every semilocal one, while any hybrid's values are single points. A barrier for hopping is the highest saddle on the lowest route that was found from the adatom's lowest site to a copy of it, less that site's energy. On flat faces, mostly of metals, r²SCAN+rVV10's barriers have a median error of 26% against 87 measurements, which misses our mark of 20%. No strained, capped, alloyed or partly covered metal was among them."], "members": [{"member": "Cu", "r²SCAN+rVV10": 0.994, "PBEsol": 0.941, "RPBE": 0.787}, {"member": "Ru", "note": "Its own record lists a doubt, and the adatom is only metastable on the surface.", "r²SCAN+rVV10": 1.304, "PBEsol": 1.648}], "agreement": {"margin": 0.02, "all methods": {"on_each_member's_sign": {"agree": 2, "disagree": 0}, "on_each_pair's_order": {"agree": 1, "disagree": 0}}, "PBEsol against r²SCAN+rVV10": {"on_each_member's_sign": {"agree": 2, "disagree": 0}, "on_each_pair's_order": {"agree": 1, "disagree": 0}, "mean_difference": 0.145, "mean_absolute_difference_as_percent_of_the_mean_size": 17.3, "mean_absolute_difference_in_changes_between_members_as_percent_of_their_mean_size": 128.1}}}]}